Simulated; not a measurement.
{"formula": "Mo3Co3C", "space_group": "Fd-3m", "property": "magnetic ground state among collinear orders", "method": {"name": "r²SCAN", "program": "dft", "known_error": "On metals of V to Ni other than oxides and halides in our tests, it told rightly whether a magnet has a net moment or is an antiferromagnet in 82 of 96, made strong magnets' net moments 14% too large on average, and gave moments to 13 of 22 that have no magnetic order. Its competing phases and elements may have used one too. Put on one zero, their energies agreed within 0.13 meV per atom in nine of ten, but about one magnetic run in fifty ended in another state."}, "notes": ["The moments are spins alone, and a site's is that within a sphere whose radius is about 0.4 of its atom's shortest bond.", "A label such as Co1 counts that element's sites, in the structure's order.", "Moments that are too large can reverse the polarisation's sign, as they do in iron.", "r²SCAN puts the magnetic metals Cr, Fe and Co too low in energy beside many of their compounds, so one that has been made can seem unstable, most of all where that element is among its competing phases.", "In our tests r²SCAN made most magnetic metals' net moments too large, a few by over half. A weak moment can be several times too large, and even a large one may not be real."], "caution": "Some of these results are doubtful; see the notes after them.", "values": {"magnetic_order": "ferromagnetic", "kind_of_order_is_decided_in_this_method": true, "net_moment_μB_per_formula_unit": 5.8, "magnetisation_T": 0.8, "site_moments_μB": {"Mo": 0.12, "Co1": 1.91, "Co2": 1.83}, "spin_polarisation_at_fermi_level_percent": -13, "list_of_orders": [{"order": "parallel spins", "energy_meV_per_magnetic_atom": 0}, {"order": "spins opposed in half of the Co1–Co2 pairs at 2.37 Å, none of the Co1–Co1 pairs at 3.91 Å and all of the Co2–Co2 pairs at 4.03 Å", "energy_meV_per_magnetic_atom": 82}, {"order": "spins opposed in half of the Co1–Co2 pairs at 2.37 Å, 2/3 of the Co1–Co1 pairs at 3.91 Å and all of the Co2–Co2 pairs at 4.03 Å", "energy_meV_per_magnetic_atom": 91}, {"order": "spins opposed in all of the Co1–Co2 pairs at 2.37 Å, none of the Co1–Co1 pairs at 3.91 Å and none of the Co2–Co2 pairs at 4.03 Å", "energy_meV_per_magnetic_atom": 154}]}, "structure": {"origin_choice": 2, "cell": {"a": 11.054}, "sites": [["Mo", "48f", 0.4282, 0.125, 0.125], ["Co", "16c", 0, 0, 0], ["Co", "32e", 0.2047, 0.2047, 0.2047], ["C", "16d", 0.5, 0.5, 0.5]], "relaxed_in": "r²SCAN", "starting_structure": "a calculated one from the Materials Project"}, "ground_state": {"method": "r²SCAN", "program": "dft", "energy_above_hull_meV_per_atom": 60}, "notes_on_the_results": {"notes": ["By their coarse meshes of k-points, the list's energies can be several meV off.", "The polarisation is averaged over about 0.1 eV, and is negative since it favours the minority spin.", "This is the lowest state found from ten collinear starts. The list's distances and energies, per Co, are from rougher runs with fewer k-points, on the structure relaxed from parallel spins. With the two compared states relaxed and with the full k-points, the best other state lies 68 meV per Co higher. The list leaves out further states, from +127 up."]}}